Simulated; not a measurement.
{"formula": "Ca3AgHf3F20", "space_group": "P6_3/m", "property": "band gap", "method": {"name": "HSE06, without phonons or spin–orbit coupling", "program": "dft", "known_error": "We have no test on such magnets, and in our tests on 44 magnetic insulators of 3d metals HSE06 missed the measured gap by 0.7 eV on average."}, "notes": ["The remaining notes are on the crystal's structure and ground state.", "r²SCAN can choose the wrong magnetic order, or give one to a crystal that really has none."], "values": {"band_gap_eV": 2.83, "gap_type": "indirect, but nearly direct", "valence_top_at": "H", "conduction_bottom_at": "A", "least_direct_gap_eV": 2.84, "least_direct_gap_at": "H", "sizes_of_the_largest_moments_within_atomic_spheres_μB": {"Ag": 0.6}}, "structure": {"cell": {"a": 10.592, "c": 8.427}, "sites": [["Ag", "2a", 0, 0, 0.25], ["Ca", "6h", 0.1641, 0.4334, 0.25], ["Hf", "6h", 0.4154, 0.2775, 0.25], ["F", "2b", 0, 0, 0], ["F", "2c", "1/3", "2/3", 0.25], ["F", "6h", 0.0331, 0.7998, 0.25], ["F", "6h", 0.0589, 0.5873, 0.25], ["F", "6h", 0.2823, 0.0575, 0.25], ["F", "6h", 0.5507, 0.1845, 0.25], ["F", "12i", 0.1446, 0.4259, 0.5143]], "relaxed_in": "r²SCAN", "starting_structure": "a calculated one from the Materials Project"}, "ground_state": {"method": "r²SCAN", "program": "dft", "energy_above_hull_meV_per_atom": 13, "band_gap_eV": 0.94, "magnetic_order": "antiferromagnetic"}, "run_times": {"this_property": ["HSE06 single point with band energies (54 atoms, 2×2×2 k-mesh, bands at 2 k-points, spin-polarised): 1.9 min on 32 vCPUs (Intel Xeon)."]}}